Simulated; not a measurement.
{"formula": "MgBeSn2As4", "space_group": "I-4", "property": "surface energy and band edges", "of": {"face": "(1 0 1)", "terminations": ["Mg, with As at 0.72 Å beneath it as cut", "As, with Sn at 0.84 Å, As at 1.66 Å and Sn at 2.14 Å beneath it as cut"]}, "method": {"name": "r²SCAN+rVV10 on a slab", "program": "dft"}, "notes": ["The cut breaks 5.3 Mg–As (2.57 Å), 2.6 Be–As (2.28 Å) and 2.6 Sn–As (2.63 Å) bonds per nm², for the two new faces together.", "The slab's two sides differ, so its energy and stress are their means, and any pair of numbers is in the order of the terminations.", "The slab is bare and stoichiometric. A learned potential (PET-OMat) chose its cut.", "The values leave out spin–orbit coupling.", "The remaining notes are on the crystal's structure and ground state.", "With spin–orbit coupling a gap in r²SCAN+rVV10 is usually too narrow, so it needn't be nearer the real one than the gap without."], "caution": "Some of these results are doubtful; see the notes after them.", "values": {"mean_surface_energy_J_per_m2": null, "ionisation_energy_eV": null, "electron_affinity_eV": null}, "structure": {"cell": {"a": 5.787, "c": 11.729}, "sites": [["Mg", "2a", 0, 0, 0], ["Be", "2c", 0, 0.5, 0.25], ["Sn", "2b", 0, 0, 0.5], ["Sn", "2d", 0, 0.5, 0.75], ["As", "8g", 0.2217, 0.273, 0.1341]], "relaxed_in": "r²SCAN+rVV10", "starting_structure": "a calculated one from the Open Quantum Materials Database", "slab": {"atoms": 32, "thickness_A": 20.8, "surface_cell": {"a": 5.79, "b": 7.15, "gamma": 113.9}}}, "ground_state": {"method": "r²SCAN+rVV10", "program": "dft", "energy_above_hull_meV_per_atom": 23, "magnetic_order": "none"}, "notes_on_the_results": {"notes": ["As cut, the slab has an electric field inside, from a polar cut or from charge that passes between its sides, and it wasn't relaxed. Another termination of this face needn't have one. Such a field tilts a slab's levels, and makes its energy depend on its thickness. So its figures are unreliable, and none is given as a value.", "The remaining notes are on the crystal's structure and ground state.", "At its size, the gap in r²SCAN+rVV10 is typically 20 to 40% too narrow, by our tests, and can be under half the real one."], "on_the_method": {"known_error": "None applies, since it gives no value."}}, "run_times": {"this_property": ["The learned potential PET-OMat, first guess at the structure, which DFT may not use (8 atoms): 11 s on 4 vCPUs (AMD EPYC).", "The learned potential PET-OMat, screening and relaxations of candidate slabs, 3 runs (at most 128 atoms): from 89 s (1 face) to 7.9 min (14 faces) on 16 vCPUs (AMD EPYC), summing to 11 min.", "r²SCAN+rVV10 single point, 21 runs: from 14 s (24 atoms, 9 k-points, cell with vacuum) to 4.3 min (64 atoms, 50 k-points, cell with vacuum) on 16 vCPUs (AMD EPYC), summing to 26 min.", "r²SCAN+rVV10 single point, 2 runs (8 atoms): 18 s (144 k-points) and 19 s (140 k-points) on 4 vCPUs (AMD EPYC).", "r²SCAN+rVV10 relaxation in a fixed cell, 7 runs (cell with vacuum): from 34 s (24 atoms, 16 k-points, 5 steps) to 4.5 min (64 atoms, 21 k-points, 8 steps) on 16 vCPUs (AMD EPYC), summing to 13 min.", "r²SCAN+rVV10 single point with band energies, 2 runs (cell with vacuum): 67 s (40 atoms, 16 k-points, bands at 20 k-points) and 3.1 min (64 atoms, 15 k-points, bands at 22 k-points) on 16 vCPUs (AMD EPYC).", "r²SCAN+rVV10 single point with band energies, 2 runs (8 atoms, bands at 1 k-point): 7 s (75 k-points) and 12 s (5×5×5 k-mesh) on 4 vCPUs (AMD EPYC).", "HSE06 single point with band energies (8 atoms, 75 k-points, bands at 2 k-points): 17 s on 16 vCPUs (AMD EPYC).", "HSE06 single point, 3 runs (cell with vacuum): from 70 s (24 atoms, 9 k-points) to 8.7 min (48 atoms, 8 k-points) on 16 vCPUs (AMD EPYC), summing to 13 min.", "Together these used 18 vCPU-hours.", "These runs were for 4 cuts of its faces together."]}}